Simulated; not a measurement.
{"formula": "CuC3N3H4Br", "space_group": "P-1", "property": "effective masses", "method": {"name": "r²SCAN+rVV10 without spin–orbit coupling or phonons, as the bare bands' conductivity masses, averaged over each edge's carriers at 300 K", "program": "The DFT code and BoltzTraP2 26.3.1"}, "notes": ["A carrier's mass is the harmonic mean over directions.", "The distance to the next band is the least at one k-point, among the states within 0.1 eV of the edge.", "A density-of-states mass gives the effective density of states at 300 K, and can lie under the conductivity mass where a band isn't parabolic.", "Values are capped at 50 mₑ. A heavier mass is only rough, and the interpolation's noise can make it far too light.", "Coordinates of k are in the reciprocal axes of the conventional cell.", "The remaining notes are on the crystal's structure and ground state.", "r²SCAN binds monovalent Cu in halides too weakly against divalent Cu and the metal, by 0.3 to 0.5 eV for each Cu atom in our tests against measurement. So it makes the real CuCl, CuBr and CuI unstable, and halides with less Cu too stable.", "r²SCAN+rVV10 puts Cu's and Ag's filled d levels too high, so such a compound's gap is typically 0.6 to 1.1 eV too narrow, and can close."], "caution": "Some of these results are doubtful; see the notes after them.", "structure": {"cell": {"a": 6.063, "b": 6.665, "c": 7.411, "alpha": 83.05, "beta": 71.29, "gamma": 86.72}, "sites": [["Cu", "2i", 0.0165, 0.2598, 0.4766], ["C", "2i", 0.2836, 0.8064, 0.7632], ["C", "2i", 0.3447, 0.1275, 0.6948], ["C", "2i", 0.4446, 0.0528, 0.0899], ["N", "2i", 0.1667, 0.8753, 0.6461], ["N", "2i", 0.2047, 0.0816, 0.6033], ["N", "2i", 0.3982, 0.9595, 0.7964], ["H", "2i", 0.291, 0.6523, 0.8252], ["H", "2i", 0.282, 0.9807, 0.1777], ["H", "2i", 0.4135, 0.2749, 0.6895], ["H", "2i", 0.4101, 0.2125, 0.0547], ["Br", "2i", 0.2244, 0.5438, 0.2511]], "relaxed_in": "r²SCAN+rVV10", "starting_structure": "a measured one from the Crystallography Open Database"}, "values": {"electron_mass_mₑ": 3.3, "electron_masses_by_direction_mₑ": {"at 11° from [101]": 1.6, "at 18° from [1−1−1]": 5.5, "at 16° from [11−1]": 12}, "electron_mass_within_layers_mₑ": 2.6, "electron_density_of_states_mass_mₑ": 5.0, "effective_density_of_conduction_states_at_300_K_per_cm3": 2.8e+20, "conduction_bottom_at": "zone-boundary point k = (0.5, 0, 0.5)", "distance_to_the_next_conduction_band_eV": 0.11, "hole_mass_mₑ": 16, "hole_masses_by_direction_mₑ": {"along b": 7.0, "at 17° from the normal to the ab plane": 31, "at 17° from a": "over 50"}, "hole_mass_within_layers_mₑ": 13, "hole_density_of_states_mass_mₑ": 14, "effective_density_of_valence_states_at_300_K_per_cm3": 1.2e+21, "valence_top_at": "zone-boundary point k = (0.5, 0.5, 0.5)", "distance_to_the_next_valence_band_eV": 0.03}, "ground_state": {"method": "r²SCAN+rVV10", "program": "dft", "energy_above_hull_meV_per_atom": 232, "magnetic_order": "none"}, "notes_on_the_results": {"notes": ["Holes, whose edge lies at the zone-boundary point k = (0.5, 0.5, 0.5): 6.99 mₑ along b, 30.9 at 17° from the normal to the ab plane and 83 at 17° from a, with a harmonic mean of 16.0. Within the layers the mass runs from 6.99 mₑ along b to 66 at 6° from [101], with a harmonic mean of 12.6, or 12.3 with the heavier counted as 50. Their density-of-states mass, with all bands and valleys, is 13.5 mₑ. At the edge's own wavevector, the next band lies 0.21 eV lower. Among the states within 0.1 eV of the edge, that vertical distance falls to about 0.03 eV.", "HSE06 puts the valence top at zone-boundary point k = (0, 0.5, 0), so the holes' masses may differ from these."], "on_the_method": {"known_error": "We have no test on bands as narrow as its electrons' and holes', whose masses depend strongly on the functional, and whose real carriers often hop as small polarons."}}, "run_times": {"this_property": ["r²SCAN+rVV10 single point with band energies, 6 runs (24 atoms, 36 k-points): from 7 s (bands at 27 k-points) to 22 s (bands at 312 k-points) on 16 vCPUs (AMD EPYC), summing to 84 s.", "BoltzTraP2, band interpolation and Boltzmann transport (24 atoms, 8 bands, 405 irreducible k-points): 9 s on 4 vCPUs (Intel Xeon).", "Together these used 23 vCPU-minutes."]}}